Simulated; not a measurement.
{"formula": "BaGa2Al2", "space_group": "I4/mmm", "property": "electric field gradients and quadrupole couplings", "method": {"name": "r²SCAN", "program": "dft", "known_error": "In our tests on 74 crystals, 83 quadrupole couplings of various elements lay typically 10% from the measured ones, and within 25% four times in five, though small ones can be far off."}, "notes": ["The gradients are for atoms at rest. Vzz is the tensor's principal value of largest size. A coupling is the size of eQVzz/h, for the isotope's tabulated quadrupole moment Q (Stone, IAEA, INDC(NDS)-0833, 2021)."], "caution": "Some of these results are doubtful; see the notes after them.", "values": {"sites": {"Ba": {"Vzz_1e21_V_per_m2": 4.99, "asymmetry": 0.0, "isotope": "137Ba", "quadrupole_coupling_size_MHz": 28.5, "highest_NQR_line_MHz": 14.2}, "Ga": {"Vzz_1e21_V_per_m2": 1.42, "asymmetry": 0.0, "isotope": "69Ga", "quadrupole_coupling_size_MHz": 5.86, "highest_NQR_line_MHz": 2.93}, "Al": {"Vzz_1e21_V_per_m2": -1.8, "asymmetry": 0.0, "Vzz_axis": "along c", "isotope": "27Al", "quadrupole_coupling_size_MHz": 6.39, "highest_NQR_line_MHz": 1.92}}}, "structure": {"cell": {"a": 4.498, "c": 11.092}, "sites": [["Ba", "2a", 0, 0, 0], ["Ga", "4e", 0, 0, 0.3806], ["Al", "4d", 0, 0.5, 0.25]], "relaxed_in": "r²SCAN", "starting_structure": "a calculated one from the Materials Project"}, "ground_state": {"method": "r²SCAN", "program": "dft", "energy_above_hull_meV_per_atom": 0, "magnetic_order": "none"}, "notes_on_the_results": {"notes": ["By Löwdin's projections, Al's p orbital along the axis of Vzz holds 0.72 electrons, and the two across it 0.61 each on average. These counts move charge from anions to cations, so they compare only between sites with like neighbours, and to about 0.03 electron. In our tests an imbalance of under 0.2 electron followed the gradient poorly.", "At Ba and Ga, a coarser mesh of k-points may change the gradient by up to a quarter, or by 0.04 × 10²¹ V/m² where it is small."]}, "run_times": {"this_property": ["r²SCAN single point with electric field gradients (5 atoms, 3,888 k-points): 7 s on 16 vCPUs (AMD EPYC).", "r²SCAN single point with electric field gradients (5 atoms, 1,600 k-points): 8 s on 4 vCPUs (AMD EPYC).", "r²SCAN single point (5 atoms, 864 k-points): 12 s on 4 vCPUs (AMD EPYC).", "Together these used 3.2 vCPU-minutes."]}}